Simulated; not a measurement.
{"formula": "CaMg30AlO32", "space_group": "P4/mmm", "property": "relaxed structure and formation energy", "method": {"name": "r²SCAN", "program": "dft", "known_error": "On oxides and halides in our tests, it missed measured formation enthalpies by 0.07 eV per atom and volumes by 1% on average. Its competing phases and elements may have used any of our builds. Put on one zero, their energies agreed within 0.13 meV per atom in nine of ten, but about one magnetic run in fifty ended in another state."}, "notes": ["A learned potential took the relaxation's first steps, and DFT finished it. No distortion of lower symmetry was looked for, except any that an order of spins or orbitals brings, so the crystal may be unstable against one.", "The hull is built from a list of measured and predicted phases of these elements, in the same method. Most of those were relaxed by a learned potential and then loosely by DFT, which in a few left the potential's cell as it was.", "The states at the Fermi level are averaged over about 0.1 eV.", "A label such as Mg1 counts that element's sites, in the structure's order.", "The formation energy is relative to fcc Ca, hcp Mg, fcc Al and O₂ molecules.", "Our list of phases has no other structure of this formula, so none was compared.", "The relaxed crystal is itself among the listed phases, one from the Materials Project."], "values": {"formation_energy_eV_per_atom": -2.919, "energy_above_hull_meV_per_atom": 57, "cohesive_energy_eV_per_atom": 5.23, "band_gap_eV": 0.0, "states_at_fermi_level_per_eV_per_atom": 0.03, "unenhanced_sommerfeld_coefficient_mJ_per_K2_per_mol_of_atoms": 0.06, "density_g_per_cm3": 3.56, "volume_Å3_per_atom": 9.52, "magnetic_order": "none", "dimensions_of_bonding": 3, "is_polar": false, "nearest_neighbours_Å": {"Al–O": 1.92, "Mg–O": 2.02, "Ca–O": 2.22}, "neighbours": {"Ca": "6 O (4 at 2.22 and 2 at 2.31 Å) [CaO₆ octahedron]", "Mg1, Mg2, Mg4, Mg5, Mg6, Mg7 and Mg8": "6 O at 2.02 to 2.17 Å [MgO₆ octahedron, angles 81 to 97°]", "Mg3": "6 O (2 at 2.08, 2 at 2.11 and 2 at 2.24 Å) [MgO₆ octahedron]", "Al": "6 O (2 at 1.92 and 4 at 2.01 Å) [AlO₆ octahedron]", "O1": "1 Al at 1.92 Å, 4 Mg at 2.17 Å and 1 Ca at 2.31 Å", "O2, O3, O6, O7 and O8": "6 Mg at 2.08 to 2.15 Å", "O4": "5 Mg (1 at 2.02, 2 at 2.13 and 2 at 2.15 Å) and 1 Ca at 2.22 Å", "O5": "1 Al at 2.01 Å and 5 Mg (2 at 2.10, 2 at 2.13 and 1 at 2.24 Å)"}, "shortest_distances_of_other_pairs_Å": {"Mg–Mg": 2.96, "Mg–Al": 3.01, "Ca–Mg": 3.03}, "lowest_mixture_of_other_formulas": [{"formula": "MgO", "space_group": "Fm-3m", "share_of_atoms": 0.938, "formation_energy_eV_per_atom": -2.973, "structure_is_from": "the Materials Project"}, {"formula": "Ca2Al2O5", "space_group": "Ima2", "share_of_atoms": 0.053, "formation_energy_eV_per_atom": -3.308, "structure_is_from": "the Materials Project"}, {"formula": "CaAl2", "space_group": "Fd-3m", "share_of_atoms": 0.006, "formation_energy_eV_per_atom": -0.363, "structure_is_from": "the Materials Project"}, {"formula": "CaO", "space_group": "Fm-3m", "share_of_atoms": 0.004, "formation_energy_eV_per_atom": -3.219, "structure_is_from": "the Materials Project"}], "energy_above_that_mixture_meV_per_atom": 57}, "structure": {"cell": {"a": 8.488, "c": 8.46}, "sites": [["Ca", "1a", 0, 0, 0], ["Mg", "1c", 0.5, 0.5, 0], ["Mg", "1d", 0.5, 0.5, 0.5], ["Mg", "2e", 0, 0.5, 0.5], ["Mg", "2f", 0, 0.5, 0], ["Mg", "4j", 0.2536, 0.2536, 0], ["Mg", "4k", 0.251, 0.251, 0.5], ["Mg", "8s", 0.2543, 0, 0.2519], ["Mg", "8t", 0.2509, 0.5, 0.25], ["Al", "1b", 0, 0, 0.5], ["O", "2g", 0, 0, 0.2736], ["O", "2h", 0.5, 0.5, 0.2513], ["O", "4i", 0, 0.5, 0.2547], ["O", "4l", 0.2616, 0, 0], ["O", "4m", 0.2363, 0, 0.5], ["O", "4n", 0.2516, 0.5, 0], ["O", "4o", 0.248, 0.5, 0.5], ["O", "8r", 0.2494, 0.2494, 0.2503]], "relaxed_in": "r²SCAN", "before_relaxation": {"source": "a calculated one from the Materials Project", "space_group": "P4/mmm", "cell": {"a": 8.602, "c": 8.562}, "sites": [["Ca", "1a", 0, 0, 0], ["Mg", "1c", 0.5, 0.5, 0], ["Mg", "1d", 0.5, 0.5, 0.5], ["Mg", "2e", 0, 0.5, 0.5], ["Mg", "2f", 0, 0.5, 0], ["Mg", "4j", 0.2535, 0.2535, 0], ["Mg", "4k", 0.2509, 0.2509, 0.5], ["Mg", "8s", 0.2542, 0, 0.2521], ["Mg", "8t", 0.2509, 0.5, 0.2498], ["Al", "1b", 0, 0, 0.5], ["O", "2g", 0, 0, 0.2736], ["O", "2h", 0.5, 0.5, 0.2512], ["O", "4i", 0, 0.5, 0.2551], ["O", "4l", 0.2612, 0, 0], ["O", "4m", 0.236, 0, 0.5], ["O", "4n", 0.2517, 0.5, 0], ["O", "4o", 0.2478, 0.5, 0.5], ["O", "8r", 0.2496, 0.2496, 0.2502]]}}, "notes_on_the_results": {"notes": ["Through its 6 O, Ca shares edges with 12 Mg, and corners with 4 Mg and 2 Al. Through its 6 O, each Mg shares edges with 0 to 1 Ca, 10 to 12 Mg and 0 to 1 Al, and corners with 0 to 2 Ca, 4 to 6 Mg (Mg–O–Mg 170 to 180°) and 0 to 2 Al. Through its 6 O, Al shares edges with 12 Mg, and corners with 2 Ca and 4 Mg.", "No moments survive from a start with parallel spins.", "Its Fermi level lies about 1.1 eV above a gap of about 5.4 eV, with 1 electron between them for every 64 atoms."]}, "run_times": {"relaxation_and_ground_state": ["The learned potential PET-MAD, first guess at the structure, which DFT may not use (64 atoms): 17 s on 4 vCPUs (AMD EPYC).", "r²SCAN single point, 5 runs (64 atoms): from 11 s (36 k-points, light settings) to 1.9 min (360 k-points, spin-polarised) on 16 vCPUs (Intel Xeon), summing to 4.7 min.", "r²SCAN relaxation (64 atoms, 5×5×5 k-mesh, 5 steps): 39 s on 16 vCPUs (Intel Xeon).", "r²SCAN single point with band energies (64 atoms, 5×5×5 k-mesh, bands at 61 k-points): 72 s on 16 vCPUs (Intel Xeon).", "Together these used 1.8 vCPU-hours."]}}